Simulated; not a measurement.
{"formula": "KZnAsCl6", "space_group": "P312", "property": "refractive index and optical absorption", "method": {"name": "r²SCAN+rVV10 by independent particles, moved to HSE06's gap, without excitons, local fields, phonons or spin–orbit coupling", "program": "dft", "known_error": "In our tests on 54 crystals with direct gaps over 1.2 eV, it missed the refractive index measured below the gap by 3% on average, while Abbe numbers were about a quarter too high, and absorption near the edge was often only half the measured."}, "notes": ["The onsets rest on HSE06's gap, which is too narrow in such halides, and leave out excitons, which lower a real edge and so take back part of that error. In our tests on five, that gap lay from 1.5 eV under the measured edge of absorption to 0.3 above it.", "Coordinates of k are in the reciprocal axes of the conventional cell.", "The remaining notes are on the crystal's structure and ground state.", "The gap of a halide in r²SCAN+rVV10 is typically 25 to 35% too narrow, by our tests."], "caution": "Some of these results are doubtful; see the notes after them.", "values": {"refractive_index_at_long_wavelengths": 1.94, "electronic_permittivity": 3.75, "refractive_index_at_589_nm": 2.01, "refractive_index_at_589_nm_by_polarisation": {"across c": 2.02, "along c": 1.97}, "birefringence_at_long_wavelengths": 0.044, "birefringence_at_589_nm": 0.053, "abbe_number": 18, "onset_of_direct_absorption_at_1_per_μm_eV": 4.42, "onset_above_band_gap_eV": 0.01, "onset_of_direct_absorption_at_10_per_μm_eV": 4.49, "direct_absorption_at_589_nm_per_μm": 0, "efficiency_of_an_ideal_solar_cell_0.5_μm_thick_by_direct_absorption_percent": 0.0}, "structure": {"cell": {"a": 6.411, "c": 6.765}, "sites": [["K", "1a", 0, 0, 0], ["Zn", "1d", "1/3", "2/3", 0.5], ["As", "1f", "2/3", "1/3", 0.5], ["Cl", "6l", 0.0057, 0.372, 0.2901]], "relaxed_in": "r²SCAN+rVV10", "starting_structure": "a calculated one from the Alexandria database"}, "ground_state": {"method": "r²SCAN+rVV10", "program": "dft", "energy_above_hull_meV_per_atom": 65, "magnetic_order": "none"}, "notes_on_the_results": {"notes": ["Every transition is moved up by 0.67 eV, which makes the least direct gap 4.42 eV, as in HSE06. That is also its band gap, to within 0.02 eV.", "The transition across r²SCAN+rVV10's least direct gap, at a point near k = (0.67, −0.33, 0.22), is allowed: its Kane energy 2|p|²/m is 1.19 eV, as a mean over polarisations (1.8 across c and 0.00 along c).", "The polarisations' onsets lie close together: their spread, from where one reaches 1 per μm to where all do, is 0.05 eV.", "Up to 11 eV, the mean ε₂, smoothed by 0.1 eV, has peaks of 9.2 at 4.9 eV, 6.8 at 6.6 eV, 2.3 at 8.9 eV and 4.0 at 10.4 eV.", "Spin–orbit coupling, which is left out, narrows the least direct gap by 0.11 eV, and may move the onsets by as much."]}, "run_times": {"this_property": ["HSE06 single point with band energies (9 atoms, 3×3×3 k-mesh, bands at 5 k-points): 33 s on 16 vCPUs (Intel Xeon).", "r²SCAN+rVV10 single point with independent-particle optics (9 atoms, 81 k-points, 83 bands, k·p interpolation between the k-points): 46 s on 4 vCPUs (Intel Xeon).", "r²SCAN+rVV10 single point with independent-particle optics (9 atoms, 81 k-points, 1 k-point for the optics, 22 empty bands): 34 s on 4 vCPUs (Intel Xeon).", "Together these used 14 vCPU-minutes."]}}